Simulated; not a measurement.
{"formula": "Ag2ICl2", "space_group": "Immm", "property": "Bader charges", "method": {"name": "r²SCAN+rVV10, with Bader's analysis of the density", "program": "our DFT code", "known_error": "In our tests on over 100 crystals, our DFT code's and VASP's mean charges of an element differed by 0.01 e in the median, and by about 0.3 e at most, in perchlorates, where our DFT code's match a calculation with all the electrons."}, "notes": ["A Bader charge is not an oxidation state: in a salt it's usually smaller, and in an alloy it also counts how the atoms share the space.", "Our own script averages the atoms' charges, and gives any maximum of the density on a bond between two like atoms of a non-metal or metalloid to those atoms.", "Electrons between the atoms, as in an electride, count as an atom's unless the density has a maximum there.", "The values leave out spin–orbit coupling."], "caution": "The crystal's structure or ground state is in some doubt; see the notes after the results.", "structure": {"cell": {"a": 3.836, "b": 5.74, "c": 11.841}, "sites": [["Ag", "4i", 0, 0, 0.1763], ["I", "2b", 0, 0.5, 0.5], ["Cl", "4j", 0.5, 0, 0.3195]], "relaxed_in": "r²SCAN+rVV10", "starting_structure": "a calculated one from the Alexandria database"}, "values": {"mean_charges_e": {"Ag": 0.61, "I": -0.1, "Cl": -0.56}, "mean_basin_volumes_Å3": {"Ag": 18.1, "I": 37.8, "Cl": 27.7}}, "ground_state": {"method": "r²SCAN+rVV10", "program": "our DFT code", "energy_above_hull_meV_per_atom": 31, "magnetic_order": "none"}, "notes_on_the_results": {"notes": ["The remaining notes are on the crystal's structure and ground state.", "By the formula's charges, there are holes on its Ag or its anions, which r²SCAN+rVV10 may spread too far. So the real crystal may have moments or a gap, as most other salts with such holes do in our calculations."]}, "run_times": {"this_property": ["Our DFT code, r²SCAN+rVV10 single point with Bader charges (5 atoms, 648 k-points): 26 s on 4 vCPUs (Intel Xeon)."]}}